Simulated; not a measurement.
{"formula": "Sc3MgAl2", "space_group": "P4/mmm", "property": "optical response and colour of a metal", "method": {"name": "r²SCAN", "program": "dft", "known_error": "In our tests on 21 metals, its reflectance near 633 nm missed the measured one by 4 percentage points in the median, but by 19 to 28 in copper, TiN and AuAl₂, and in an earlier test by 38 in VN."}, "notes": ["The spectrum is that of independent particles, without local fields or spin–orbit coupling. The free electrons' damping isn't calculated, but taken as 0.1 eV. The transitions between bands are smeared by 0.1 eV, and their lifetimes, which would smooth peaks and dips, are left out.", "A reflectance is a flat surface's at normal incidence, and the colour is that of its mirror reflection in daylight. They and ε are means over polarisations. The film is free-standing and has that mean ε, and the sunlight is AM1.5G. The sphere is far smaller than the wavelength, and a value for a range is a mean over photon energy.", "The lowest plasmon is taken as the first energy at which ε₁ rises through zero with an ε₂ under 2, or under 5 if that zero is sharp. The strongest peak of energy loss can lie far higher. Over 8 eV ε₁ often grazes zero, so the plasmon can be many eV wide, and another zero could have counted. Its energy hasn't been tested against measurement."], "structure": {"cell": {"a": 3.43, "c": 10.423}, "sites": [["Sc", "1a", 0, 0, 0], ["Sc", "2g", 0, 0, 0.3198], ["Mg", "1d", 0.5, 0.5, 0.5], ["Al", "2h", 0.5, 0.5, 0.1618]], "relaxed_in": "r²SCAN", "starting_structure": "a calculated one from the Alexandria database"}, "values": {"unscreened_plasma_energy_of_free_electrons_eV": 3.12, "least_unscreened_plasma_energy_over_polarisations_eV": 2.84, "polarisation_of_plasmon_and_onset": "across c", "lowest_plasmon_eV": 13.67, "interband_onset_eV": null, "reflectance_percent": {"450 nm": 55, "550 nm": 62, "633 nm": 60, "650 nm": 60}, "permittivity_at_633_nm": {"ε1": -3.5, "ε2": 25}, "interband_ε2": {"0.5 eV": 21, "0.75 eV": 20, "1 eV": 26, "1.25 eV": 30, "1.5 eV": 35, "2 eV": 24, "3 eV": 10, "5 eV": 6.7}, "plasmonic_quality_−ε1/ε2_at_633_nm": 0.14, "colour_CIELAB": {"L*": 83, "a*": -4, "b*": 5, "C*": 6}, "sunlight_absorbed_by_an_opaque_piece_percent": 42, "daylight_through_a_10_nm_film_percent": 20, "width_of_hyperbolic_range_eV": 0.0, "absorption_of_a_small_sphere_in_water_um2_per_um3": {"400 to 700 nm": 18, "700 to 1350 nm": 3.8}, "mean_interband_ε2_from_800_to_2500_nm": 26}, "ground_state": {"method": "r²SCAN", "program": "dft", "energy_above_hull_meV_per_atom": 30, "magnetic_order": "none"}, "notes_on_the_results": {"notes": ["The free electrons' plasma energy is 3.12 eV (3.3 across c and 2.8 along c). The plasmon is given for light polarised across c, where the crystal conducts best. That polarisation's ε₁ first rises through zero at 0.63 eV, but with an ε₂ of 20 that is too damped to count as a plasmon. The lowest zero that is sharp, or has little loss, is the plasmon at 13.67 eV.", "Up to 8 eV, the mean ε₂ of the transitions between bands has local peaks of 35 at 1.5 eV and 12 at 5.9 eV. For light polarised across c, the ε₂ of the transitions between bands is already over 1 at 0.3 eV, the lowest energy that is looked at, so no onset is given. A clear window, in which it stays under 1 just above the plasmon, is looked for only where the plasmon lies under 5 eV.", "Between 0.5 and 5 eV, a small sphere of it in water absorbs with its most prominent peak at 4.40 eV, where its cross-section for each volume is 70 μm² per μm³ and ε is −1.5 + 5.6i for the polarisation that absorbs most. The sphere's plasmon needs ε₁ near −3.5 and a small ε₂.", "From 5.58 eV to 5.86 eV, ε₁ is negative for one polarisation and positive for another, and that is the widest of several such stretches. But to count as hyperbolic it has to be larger in size than ε₂ in both, and no such range is 0.05 eV wide. Within that stretch it comes nearest at 5.76 eV, where ε is 1.5 + 10i across c and −1.4 + 9.1i along c.", "The remaining notes are on the crystal's structure and ground state.", "The crystal lies 30 meV per atom above another structure of this formula, one from our own calculations in space group P-3m1."]}, "run_times": {"this_property": ["r²SCAN single point with independent-particle optics (6 atoms, 486 k-points, 77 bands, k·p interpolation between the k-points): 37 s on 4 vCPUs (AMD EPYC)."]}}